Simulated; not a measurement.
{"formula": "YNi3Al9", "space_group": "R32", "property": "vacancy", "of": {"defect": "Y vacancy", "charge": 0}, "method": {"name": "r²SCAN supercell, relaxed in a fixed cell", "program": "dft", "known_error": "In 25 pure metals the vacancy's energy was 0.3 eV from the measured one on average and up to 1.1 eV off; no alloy or metallic compound was checked, and of magnetic compounds only two oxides, whose O vacancies were 0.3 and 0.9 eV too high."}, "notes": ["It is in a supercell of 78 atoms that repeats every 10.0 Å.", "In the compound the chemical potential of Y is at most its element's, and wherever it is lower, the vacancy costs less by as much."], "values": {"formation_energy_with_its_atom_put_in_its_element_eV": 3.63, "the_same_with_no_atom_moved_eV": 4.12, "element_as": "hcp Y (space group P6_3/mmc, ferromagnetic in r²SCAN, unlike the real metal; the moments lower that metal by about 40 meV per Y atom)", "change_of_net_moment_muB": 0.0}, "structure": {"cell": {"a": 7.246, "c": 27.264}, "sites": [["Y", "6c", 0, 0, 0.1669], ["Ni", "18f", 0, 0.3397, 0.582], ["Al", "6c", 0, 0, 0.0519], ["Al", "6c", 0, 0, 0.2818], ["Al", "6c", 0, 0, 0.3869], ["Al", "9d", 0.3341, 0, 0], ["Al", "9e", 0.208, 0, 0.5], ["Al", "18f", 0, 0.6708, 0.432]], "relaxed_in": "r²SCAN", "starting_structure": "a calculated one from the Open Quantum Materials Database"}, "ground_state": {"method": "r²SCAN", "program": "dft", "energy_above_hull_meV_per_atom": 0, "magnetic_order": "none"}, "notes_on_the_results": {"notes": ["Relaxing moves the nearest atoms: 11 Al by 0.05 to 0.18 Å inwards; 6 Ni by 0.05 Å outwards on average.", "A learned potential (PET-OMat) gave DFT its first guess, and found no other low minimum by pushing the atoms around this vacancy."]}, "run_times": {"this_property": ["The learned potential PET-OMat, relaxations of a supercell with a vacancy (77 atoms, 1 defect position): 30 s on 16 vCPUs (Intel Xeon).", "r²SCAN relaxation in a fixed cell, 2 runs (16 k-points, 4 steps): 47 s (78 atoms) and 51 s (77 atoms) on 16 vCPUs (AMD EPYC).", "r²SCAN single point, 5 runs: from 35 s (77 atoms, 16 k-points) to 4.7 min (77 atoms, 120 k-points) on 16 vCPUs (AMD EPYC), summing to 8.8 min.", "r²SCAN single point (26 atoms, 48 k-points): 33 s on 4 vCPUs (AMD EPYC).", "Together these used 3.0 vCPU-hours.", "Its runs, timed or not, include those on the perfect crystal, but not any shared ones behind its element's energy."]}}